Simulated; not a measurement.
{"material": "amorphous SiO₂/largely crystalline HfO₂ with an oxide layer of 75% Gd and 25% Mg", "family": "dipole layers between amorphous silica and largely crystalline hafnia", "design": {"dopant": "Gd", "codopant": "Mg", "share": 25}, "added_cations_1e14_per_cm2": {"Gd": 5.44, "Mg": 1.81}, "method": "Learned potentials made this structure. NEP89 quenched the two films, and PET-MAD relaxed them, and then, with every mass set to 25 u, melted the middle of the stack at 5000 K, held it at 3200 K for 4.5 ps, cooled it to 1400 K in 9 ps and then to 100 K, and relaxed it. r²SCAN in VASP at 420 eV (PAW, Γ point, dipole correction) then relaxed it for up to 12 steps, towards 0.12 eV/Å. Atoms tagged 0 stayed where the potentials put them, and those tagged 2 moved as one body. A threshold shift is the vacuum step of a blank, which is the same stack with a layer of HfO₂, less this stack's. The learned potential is poor for open 4f shells, so it melted Y in place of Gd, and only the DFT relaxation tells the two apart. There Gd is trivalent, with its 4f electrons held in the core, so their levels are left out of the gap. Our DFT code has no PAW file of Eu, Gd or Yb with 4f in the core, so VASP calculated these cells. The undoped ones are our DFT code's.", "check_against_measurements": "This method missed its check: for six elements, differences between mean shifts were 0.32 V off, where 0.25 was allowed and predicting no change gives 0.44. That supports a large change's direction, and not its size. The other quantities are unchecked. Measured with Gd alone, in other stacks: about −0.35 V from a cap of unknown dose, though +0.11 V without the gate's silicon overlayer (Caraveo-Frescas et al., Applied Physics Letters, 2012).", "limits": "There is no silicon channel, gate metal or fixed charge, and the layer was put at the interface by hand. The potentials have no explicit long-range electrostatics. PET-MAD's energies favour large dipoles more than r²SCAN's do, so it probably exaggerates differences between layers. The slab's free faces can set its gap. The melt's height is fixed by an assumed volume for each oxide, which the added thickness mostly repeats.", "note": "This is one small glass. Its step scatters from glass to glass by 0.6 to 1.2 V, depending on the layer, so only the mean of many is a prediction. A state's shares are of its weight inside VASP's PAW spheres, and another division would give other shares.", "zero_of_the_shifts": "The blank only adds HfO₂ to HfO₂, which should shift nothing, yet its vacuum step lies 0.26 ± 0.05 V from that of the stack with no layer, for an unknown cause. So the zero of these shifts is unsure by about that much, and those from the blank were mostly more negative than the measured ones.", "threshold_shift_of_all_cells_V": {"mean": -0.456, "standard_error": 0.075, "cells": 126, "mean_from_the_stack_with_no_layer": -0.186}, "r2SCAN": {"vacuum_step_hafnia_less_silica_eV": -2.256, "slab_gap_eV": 3.726, "highest_filled_state_shares": {"Si": 0.01, "O": 0.96, "Hf": 0.01, "Mg": 0.01, "Gd": 0.0}, "lowest_empty_state_shares": {"Si": 0.0, "O": 0.14, "Hf": 0.86, "Mg": 0.0, "Gd": 0.0}, "threshold_shift_V": 0.472, "largest_force_left_eV_per_angstrom": 0.117, "dopants": {"Gd": {"effective_coordination_number": 5.5, "oxygen_bond_angstrom": 2.31, "share_of_its_oxygens_on_Si": 0.38, "share_of_its_oxygens_on_Hf": 0.73}, "Mg": {"effective_coordination_number": 4.28, "oxygen_bond_angstrom": 1.981, "share_of_its_oxygens_on_Si": 0.22, "share_of_its_oxygens_on_Hf": 0.78}}, "Si_O_Si_bridges": 42, "oxygens_on_one_Si": 12, "O_O_bonds": 0}, "structure_from_the_learned_potentials": {"cell_angstrom": [10.5, 10.5, 29.0], "elements": "Si Si Si O O Si O Si O O O O O Si O Si O Si O O O Si O O Si O O O O O Si Si Si O Si Si O Si O O O O Si O Si O O O O O Si Si O O O Si Si O O O Si O O Si O O O O O O O O O O Hf O Hf Hf Hf O O Hf O O O O O O Hf Hf O Hf Hf O O Hf Hf O O Hf Hf Hf O O O Hf O Hf O Hf Hf O O O O O Hf O O Hf O O O O O O O O O O Hf O O O O O Hf O O Hf O O O Hf O O Mg Gd Gd Gd Gd O O O O O O O Gd Mg Gd O O", "tags": "0111111110000101010111011111001000110011111001111100000000010000100101112111222211211221122121221212212121112212111211221111212112112221212222211111111111111111111", "positions_angstrom": [[6.223, 4.49, 6.516], [7.465, 4.145, 9.284], [7.545, 2.216, 11.215], [0.326, 4.426, 14.728], [9.024, 7.823, 12.988], [1.804, 4.119, 10.898], [3.077, 5.084, 11.003], [0.103, 7.843, 12.74], [0.908, 4.705, 9.641], [4.187, 0.811, 5.866], [7.568, 8.087, 5.968], [6.368, 3.982, 8.044], [7.666, 4.291, 5.768], [7.135, 4.912, 14.628], [9.73, 7.758, 7.449], [5.542, 0.176, 11.432], [4.166, 2.169, 8.06], [4.174, 4.743, 15.012], [9.373, 4.705, 7.703], [3.981, 3.488, 16.062], [6.533, 1.272, 12.158], [3.669, 6.579, 10.86], [4.89, 8.663, 6.321], [2.881, 4.908, 14.065], [7.546, 7.136, 12.83], [7.575, 5.742, 9.468], [7.761, 5.576, 13.267], [6.478, 9.698, 10.545], [3.679, 10.112, 8.159], [10.27, 10.38, 7.176], [7.342, 10.413, 9.354], [9.988, 9.17, 8.19], [6.169, 7.696, 6.776], [6.127, 0.39, 8.341], [6.529, 6.927, 9.796], [1.321, 5.131, 13.68], [9.416, 6.224, 5.419], [9.2, 7.764, 5.914], [8.989, 3.485, 9.548], [3.825, 7.244, 12.301], [5.567, 4.613, 14.22], [0.406, 7.917, 11.161], [1.619, 8.641, 10.274], [8.571, 9.499, 8.867], [10.389, 3.931, 8.715], [5.04, 6.396, 10.02], [8.054, 1.165, 10.078], [6.671, 3.367, 10.489], [2.705, 7.502, 9.922], [7.073, 7.36, 11.297], [9.216, 4.729, 6.073], [3.746, 9.859, 6.539], [6.428, 7.874, 8.4], [5.076, 3.48, 5.911], [2.205, 9.547, 5.999], [0.645, 10.102, 5.843], [0.906, 2.618, 6.174], [0.977, 9.071, 8.81], [0.717, 1.18, 5.371], [0.898, 4.417, 12.274], [3.995, 2.358, 6.44], [5.842, 6.102, 6.478], [2.51, 2.918, 6.048], [4.596, 0.791, 8.822], [4.485, 0.898, 10.433], [0.59, 2.769, 7.794], [10.373, 3.712, 5.497], [2.209, 9.774, 11.263], [10.183, 8.895, 5.148], [0.7, 9.127, 13.546], [2.118, 2.598, 10.751], [4.916, 9.922, 12.661], [9.611, 4.645, 22.03], [5.827, 1.33, 15.294], [7.847, 4.655, 18.38], [4.422, 0.854, 20.262], [0.862, 0.51, 22.323], [6.111, 8.418, 23.42], [2.607, 3.172, 23.422], [6.111, 9.892, 22.031], [0.757, 3.22, 19.981], [9.566, 1.962, 19.656], [6.111, 1.92, 21.837], [3.056, 8.84, 18.862], [4.564, 9.276, 15.327], [4.359, 1.875, 23.795], [0.861, 1.88, 23.795], [8.037, 8.361, 19.551], [6.141, 2.153, 19.668], [9.611, 3.174, 23.422], [2.612, 9.895, 22.036], [9.602, 7.134, 19.749], [6.108, 3.17, 23.422], [7.289, 5.789, 15.976], [0.861, 7.128, 23.796], [9.614, 8.423, 23.424], [4.078, 4.595, 17.836], [2.611, 1.922, 21.837], [6.15, 0.753, 18.188], [4.361, 0.508, 22.322], [4.359, 5.756, 22.315], [0.624, 0.351, 14.473], [6.114, 7.168, 21.833], [0.586, 1.762, 13.078], [7.857, 1.875, 23.793], [0.729, 4.54, 18.535], [4.313, 6.362, 20.182], [7.654, 9.912, 18.337], [7.862, 7.125, 23.789], [0.86, 5.761, 22.319], [6.15, 7.137, 19.717], [0.857, 4.322, 23.849], [7.881, 3.273, 19.913], [7.822, 0.716, 20.182], [9.387, 0.506, 18.134], [4.36, 4.316, 23.843], [9.705, 3.013, 13.767], [9.547, 3.334, 17.992], [9.617, 1.924, 21.838], [2.612, 8.42, 23.422], [2.344, 3.417, 18.048], [4.449, 3.379, 19.502], [8.627, 2.813, 12.188], [6.623, 7.83, 13.975], [7.859, 4.318, 23.844], [7.806, 5.894, 20.151], [9.613, 9.895, 22.035], [5.796, 8.59, 18.388], [0.945, 0.764, 20.072], [6.11, 4.642, 22.03], [2.474, 7.211, 19.681], [7.951, 3.532, 14.886], [4.362, 7.123, 23.789], [2.61, 7.172, 21.835], [9.622, 7.174, 21.836], [2.671, 0.608, 13.894], [7.86, 5.757, 22.318], [0.808, 5.879, 20.202], [2.608, 4.644, 22.034], [7.861, 0.506, 22.322], [4.363, 9.565, 23.847], [7.86, 9.567, 23.848], [0.863, 9.57, 23.852], [2.704, 2.128, 19.657], [2.472, 5.862, 18.183], [6.539, 3.267, 17.74], [4.497, 10.107, 18.722], [7.569, 1.895, 16.322], [3.707, 1.042, 15.813], [6.418, 10.045, 14.311], [3.193, 8.881, 13.444], [1.018, 6.719, 13.505], [3.111, 0.916, 18.071], [4.305, 5.958, 16.108], [7.446, 9.543, 16.372], [1.511, 0.07, 16.174], [6.005, 5.794, 18.255], [0.593, 8.246, 19.198], [1.237, 10.076, 18.233], [2.145, 1.139, 11.911], [5.928, 7.539, 16.245], [9.576, 5.88, 18.18], [9.371, 1.343, 14.966]]}, "structure_after_r2SCAN": {"cell_angstrom": [10.5, 10.5, 29.0], "elements": "Si Si Si O O Si O Si O O O O O Si O Si O Si O O O Si O O Si O O O O O Si Si Si O Si Si O Si O O O O Si O Si O O O O O Si Si O O O Si Si O O O Si O O Si O O O O O O O O O O Hf O Hf Hf Hf O O Hf O O O O O O Hf Hf O Hf Hf O O Hf Hf O O Hf Hf Hf O O O Hf O Hf O Hf Hf O O O O O Hf O O Hf O O O O O O O O O O Hf O O O O O Hf O O Hf O O O Hf O O Mg Gd Gd Gd Gd O O O O O O O Gd Mg Gd O O", "tags": "0111111110000101010111011111001000110011111001111100000000010000100101112111222211211221122121221212212121112212111211221111212112112221212222211111111111111111111", "positions_angstrom": [[6.223, 4.49, 6.516], [7.461, 4.144, 9.28], [7.494, 2.213, 11.208], [0.278, 4.309, 14.686], [8.939, 7.772, 12.967], [1.802, 4.052, 10.858], [3.081, 5.007, 11.015], [0.018, 7.766, 12.702], [0.919, 4.701, 9.63], [4.187, 0.811, 5.866], [7.568, 8.087, 5.968], [6.368, 3.982, 8.044], [7.666, 4.291, 5.768], [7.045, 4.845, 14.691], [9.73, 7.758, 7.449], [5.516, 0.152, 11.427], [4.166, 2.169, 8.06], [4.036, 4.692, 15.007], [9.373, 4.705, 7.703], [3.756, 3.479, 16.084], [6.502, 1.252, 12.16], [3.648, 6.506, 10.838], [4.89, 8.663, 6.321], [2.814, 4.828, 13.976], [7.446, 7.103, 12.856], [7.563, 5.74, 9.49], [7.652, 5.564, 13.357], [6.466, 9.681, 10.546], [3.679, 10.112, 8.159], [10.27, 10.38, 7.176], [7.337, 10.402, 9.352], [9.988, 9.17, 8.19], [6.169, 7.696, 6.776], [6.127, 0.39, 8.341], [6.491, 6.91, 9.787], [1.248, 5.029, 13.618], [9.416, 6.224, 5.419], [9.2, 7.764, 5.914], [8.987, 3.486, 9.553], [3.833, 7.181, 12.275], [5.476, 4.544, 14.307], [0.328, 7.894, 11.129], [1.58, 8.584, 10.265], [8.571, 9.499, 8.867], [10.389, 3.931, 8.715], [4.996, 6.371, 9.958], [8.041, 1.147, 10.108], [6.634, 3.355, 10.462], [2.634, 7.411, 9.934], [6.964, 7.318, 11.328], [9.216, 4.729, 6.073], [3.746, 9.859, 6.539], [6.428, 7.874, 8.4], [5.076, 3.48, 5.911], [2.205, 9.547, 5.999], [0.645, 10.102, 5.843], [0.906, 2.618, 6.174], [0.977, 9.071, 8.81], [0.717, 1.18, 5.371], [0.858, 4.305, 12.22], [3.995, 2.358, 6.44], [5.842, 6.102, 6.478], [2.51, 2.918, 6.048], [4.596, 0.791, 8.822], [4.471, 0.882, 10.431], [0.59, 2.769, 7.794], [10.373, 3.712, 5.497], [2.189, 9.697, 11.274], [10.183, 8.895, 5.148], [0.625, 9.03, 13.529], [2.095, 2.529, 10.682], [4.875, 9.911, 12.659], [9.225, 4.738, 21.969], [5.763, 1.32, 15.299], [7.478, 4.744, 18.258], [4.038, 0.949, 20.23], [0.476, 0.603, 22.262], [5.725, 8.512, 23.359], [2.221, 3.265, 23.361], [5.725, 9.985, 21.97], [0.376, 3.304, 19.918], [9.189, 2.075, 19.62], [5.724, 2.013, 21.776], [2.685, 8.902, 18.856], [4.473, 9.279, 15.308], [3.973, 1.968, 23.734], [0.475, 1.973, 23.734], [7.67, 8.4, 19.535], [5.789, 2.23, 19.591], [9.225, 3.267, 23.361], [2.226, 9.988, 21.976], [9.234, 7.178, 19.7], [5.722, 3.264, 23.361], [7.135, 5.661, 16.1], [0.475, 7.221, 23.735], [9.228, 8.516, 23.363], [3.694, 4.666, 17.799], [2.225, 2.016, 21.776], [5.74, 0.777, 18.166], [3.975, 0.602, 22.261], [3.972, 5.85, 22.254], [0.553, 0.273, 14.384], [5.728, 7.262, 21.772], [0.444, 1.658, 12.965], [7.471, 1.969, 23.732], [0.365, 4.605, 18.471], [3.93, 6.411, 20.134], [7.249, 9.961, 18.377], [7.476, 7.219, 23.728], [0.474, 5.855, 22.258], [5.778, 7.17, 19.684], [0.471, 4.416, 23.788], [7.526, 3.342, 19.855], [7.438, 0.787, 20.148], [8.951, 0.649, 18.09], [3.973, 4.41, 23.782], [9.632, 2.916, 13.741], [9.196, 3.392, 17.92], [9.231, 2.018, 21.778], [2.226, 8.514, 23.361], [1.989, 3.498, 18.012], [4.102, 3.438, 19.422], [8.536, 2.867, 12.19], [6.547, 7.81, 14.019], [7.473, 4.411, 23.784], [7.441, 5.954, 20.094], [9.227, 9.988, 21.974], [5.432, 8.648, 18.401], [0.559, 0.853, 20.028], [5.724, 4.735, 21.969], [2.087, 7.268, 19.628], [7.914, 3.492, 14.892], [3.976, 7.217, 23.728], [2.224, 7.265, 21.774], [9.236, 7.267, 21.775], [2.562, 0.598, 13.857], [7.474, 5.85, 22.257], [0.437, 5.94, 20.155], [2.222, 4.738, 21.973], [7.475, 0.6, 22.261], [3.977, 9.658, 23.786], [7.473, 9.66, 23.787], [0.477, 9.664, 23.791], [2.339, 2.195, 19.601], [2.102, 5.945, 18.121], [6.27, 3.261, 17.701], [4.113, 10.164, 18.738], [7.55, 1.895, 16.388], [3.615, 1.003, 15.801], [6.433, 10.088, 14.279], [3.141, 8.816, 13.419], [0.907, 6.609, 13.441], [2.734, 0.987, 18.055], [4.062, 5.949, 16.064], [7.252, 9.499, 16.445], [1.374, -0.064, 16.093], [5.638, 5.843, 18.219], [0.222, 8.286, 19.154], [0.852, 10.132, 18.157], [2.055, 1.084, 11.854], [5.709, 7.574, 16.219], [9.23, 5.938, 18.142], [9.283, 1.238, 14.901]]}, "run_times": ["melt and quench of 2 cells with the learned potential PET-MAD, 64 runs (163 atoms): 2,871 to 4,697 s each on 4 vCPUs (AMD EPYC).", "r²SCAN relaxation in VASP, 126 runs (163 atoms): 988 to 4,144 s each on 16 vCPUs (AMD EPYC, Intel Xeon).", "HSE06 single point in VASP, 4 runs (163 atoms): 1,244 to 1,640 s each on 16 vCPUs (AMD EPYC, Intel Xeon)."]}